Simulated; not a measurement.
{"formula": "ZnIn2Ga3", "space_group": "Cm", "property": "orbital make-up of the electronic states", "method": {"name": "r²SCAN, with Löwdin's projections of the states", "program": "our DFT code", "known_error": "In our tests on 61 crystals, our DFT code and VASP agreed within 0.05 eV on a centre and 1 point on a share nine times in ten, but another choice of orbitals often changes a share by 10 to 60% of itself, and typically moves a centre by 0.1 eV, or by 0.3 for an early metal's d and 0.7 for a metal's p."}, "notes": ["Our DFT code projects the states on free atoms' orbitals, made orthogonal by Löwdin's method, and our own script averages over energy, so counts and shares are approximate.", "A shell's centre is the mean energy of the middle 80% of its filled states, over all its element's atoms, and its marks are the means around their 10% and 90% points. Its count includes its share of the bonds, so a formally empty shell has one too.", "In our tests against measurement (in arXiv:1505.05245 and arXiv:2007.11150), r²SCAN put the d states of Zn and Cd 1.6 to 3.2 eV too high.", "Energies are from the Fermi level, and states are counted down to −17 eV. A shell may have gaps between its marks, so its centre is a mean and needn't be a level. Weight in a distant band can pull a mark far out, and the centre too.", "Densities of states are of both spins, and are converged to about 5%, except beside narrow peaks and in dips. Those at the Fermi level are averaged over about 0.1 eV, so beside a steep edge they take in its tail.", "The rest of the states lies in shells that aren't named, such as most elements' outer s, or in no orbital, as between the atoms. Most metals' empty p shells aren't projected on, so their neighbours' counts and shares take in part of that weight.", "These states are calculated without spin–orbit coupling, which would split In 5p."], "structure": {"cell": {"a": 10.061, "b": 4.081, "c": 7.574, "beta": 128.1}, "sites": [["Zn", "2a", 0, 0, 0], ["In", "2a", 0.2766, 0, 0.9855], ["In", "2a", 0.4356, 0, 0.6613], ["Ga", "2a", 0.0111, 0, 0.3618], ["Ga", "2a", 0.6952, 0, 0.2532], ["Ga", "2a", 0.7002, 0, 0.6199]], "relaxed_in": "r²SCAN", "starting_structure": "a calculated one from the Alexandria database"}, "values": {"filled_shells": {"Zn 3d": {"electrons_per_atom": 9.9, "centre_eV": -7.81, "lower_mark_eV": -8.0, "upper_mark_eV": -7.5}, "In 5s": {"electrons_per_atom": 1.3, "centre_eV": -4.47, "lower_mark_eV": -8.8, "upper_mark_eV": -1.0}, "In 5p": {"electrons_per_atom": 1.7, "centre_eV": -4.03, "lower_mark_eV": -8.9, "upper_mark_eV": -0.6}, "Ga 4s": {"electrons_per_atom": 1.2, "centre_eV": -5.77, "lower_mark_eV": -9.7, "upper_mark_eV": -1.4}, "Ga 4p": {"electrons_per_atom": 2.1, "centre_eV": -3.76, "lower_mark_eV": -8.4, "upper_mark_eV": -0.7}}, "states_at_the_fermi_level_per_eV_per_atom": 0.31, "mean_states_per_eV_per_atom_in_ranges_from_the_fermi_level": {"−1.5 to 0 eV": 0.38, "−0.3 to 0 eV": 0.33, "0 to 0.3 eV": 0.31, "0 to 1.5 eV": 0.37}, "shares_at_the_fermi_level_percent": {"Ga 4p": 40, "In 5p": 26, "In 5s": 14, "Ga 4s": 13, "Zn 3d": 1, "the rest": 8}, "states_at_the_fermi_level_per_eV_per_atom_of_its_element": {"Zn 3d": 0.01, "In 5s": 0.13, "In 5p": 0.24, "Ga 4s": 0.083, "Ga 4p": 0.25}}, "ground_state": {"method": "r²SCAN", "program": "our DFT code", "energy_above_hull_meV_per_atom": 63, "magnetic_order": "none"}, "notes_on_the_results": {"notes": ["Within 1.5 eV of the Fermi level the density of states, per eV and atom and averaged over about 0.1 eV, is highest (0.42) at −0.80 eV. Within 1.5 eV of the Fermi level it is lowest (0.31) at +0.05 eV."]}, "run_times": {"this_property": ["Our DFT code, r²SCAN single point with density of states (6 atoms, 10×10×10 k-mesh, 18×18×18 k-mesh for the density of states): 57 s on 16 vCPUs (AMD EPYC)."]}}